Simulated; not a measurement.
{"formula": "Sr2FeAsO6", "space_group": "Fm-3m", "property": "magnetic ground state among collinear orders", "method": {"name": "r²SCAN+U (U = 2.5 eV on Fe)", "program": "dft", "known_error": "On oxides and halides with a U in our tests, it told rightly whether a magnet has a net moment or is an antiferromagnet in 158 of 184, missed measured ordered moments by 0.3 μB on average, and gave an order to 10 of 11 that really have none. Its competing phases and elements may have used one too. Put on one zero, their energies agreed within 0.13 meV per atom in nine of ten, but about one magnetic run in fifty ended in another state."}, "notes": ["The moments are spins alone, and a site's is that within a sphere whose radius is about 0.4 of its atom's shortest bond.", "In our tests on oxides, the gap in r²SCAN with a U missed measured ones by 0.5 eV on average, and was about as often too wide as too narrow."], "caution": "Some of these results are doubtful; see the notes after them.", "values": {"magnetic_order": "antiferromagnetic", "kind_of_order_is_decided_in_this_method": true, "net_moment_μB_per_formula_unit": 0.0, "site_moments_μB": {"Fe": [3.97, -3.97], "O": [0.07, -0.07]}, "list_of_orders": [{"order": "the ground state's order (spins opposed in 2/3 of the Fe–Fe pairs at 5.44 Å)", "energy_meV_per_magnetic_atom": -61}, {"order": "spins opposed in half of the Fe–Fe pairs at 5.44 Å", "energy_meV_per_magnetic_atom": -44}, {"order": "parallel spins", "energy_meV_per_magnetic_atom": 0}, {"order": "no moments", "energy_meV_per_magnetic_atom": 3060}]}, "structure": {"cell": {"a": 7.697}, "sites": [["Sr", "8c", 0.25, 0.25, 0.25], ["Fe", "4a", 0, 0, 0], ["As", "4b", 0.5, 0.5, 0.5], ["O", "24e", 0.2608, 0, 0]], "relaxed_in": "r²SCAN+U (U = 2.5 eV on Fe)", "starting_structure": "a calculated one from the Alexandria database"}, "ground_state": {"method": "r²SCAN+U", "program": "dft", "energy_above_hull_meV_per_atom": 72}, "notes_on_the_results": {"notes": ["By their coarse meshes of k-points, the list's energies can be several meV off.", "The crystal's relaxation began in space group I4/m with 10 atoms in the primitive cell, and ended within 0.03 Å of the higher symmetry of space group Fm-3m.", "Spins are opposed in 2/3 of the Fe–Fe pairs at 5.44 Å and in none at 7.70 Å. The spins form alternating (001) layers, 3.9 Å apart.", "This is the lowest state found from four collinear starts. The list's distances and energies, per Fe, are from rougher runs with fewer k-points, on the structure relaxed from parallel spins. With the two compared states relaxed and with the full k-points, this state lies 61 meV per Fe below parallel spins. In the list, the state at +3060 is a metal."]}}